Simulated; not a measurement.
{"formula": "ZnIn2S4", "space_group": "Fd-3m", "property": "point defect", "of": {"defect": "Sn on In's site"}, "method": {"name": "r²SCAN supercell at one k-point, searched from several starting structures in PBEsol, corrected for its size, and set against HSE06's band edges", "program": "VASP 6.6.1, with our DFT code for the band edges and the permittivity, and pydefect 0.10.1 for the correction"}, "notes": ["Charges from +1 to −1 were calculated, in a supercell of 56 atoms whose images lie 10.6 Å apart. There, at one mean-value k-point, away from Γ, VASP relaxed ten defect structures with PBEsol, and then, with r²SCAN, the best at each charge that the defect held. A relaxation stops, often at its first step in the second functional, once it is predicted to gain under 4 meV more in the first or 8 meV in the second, and that gain is counted. One that runs out of steps may have up to 50 meV left. The size correction (after Kumagai and Oba) uses a static permittivity of 13.0.", "Only the nearest neighbours are listed, so longer bonds may be left out.", "The remaining notes are on the crystal's structure and ground state.", "The gap in r²SCAN is typically 20 to 30% too narrow, by our tests."], "caution": "Some of these results are doubtful; see the notes after them.", "values": {"host_band_gap_eV": 2.36, "stable_charges": [1, 0], "further_charges_may_be_stable": true, "transition_levels": [{"charges": "+1/0", "above_valence_band_eV": null, "below_conduction_band_eV": null}], "formation_energy_with_fermi_level_at_valence_band_top_eV": {"+1": -1.35, "0": null, "-1": 2.93}, "formation_energy_with_fermi_level_in_mid_gap_eV": -0.17, "growth_for_these_energies": {"favours_the_defect": "most", "chemical_potentials_from_elements_at_0_K_eV": {"Sn": -0.47, "In": -1.16}, "in_equilibrium_with": ["solid In₂S₃ from the Materials Project", "solid Sn₂S₃ from the Materials Project"]}, "unpaired_electrons": {"+1": 0, "0": 1}}, "structure": {"origin_choice": 2, "cell": {"a": 10.641}, "sites": [["Zn", "8a", 0.125, 0.125, 0.125], ["In", "16d", 0.5, 0.5, 0.5], ["S", "32e", 0.254, 0.254, 0.254]], "relaxed_in": "r²SCAN", "starting_structure": "a calculated one from the Materials Project"}, "ground_state": {"method": "r²SCAN", "program": "our DFT code", "energy_above_hull_meV_per_atom": 0, "magnetic_order": "none"}, "notes_on_the_results": {"notes": ["Aligned by the mean electrostatic potential, HSE06's valence-band top lies 0.37 eV below r²SCAN's, and its conduction-band bottom 0.12 eV above r²SCAN's, whose gap is 1.87 eV with the supercell's settings. Unless it is said below, a deep level stays put while those edges move, so its depth changes by that edge's shift.", "It isn't known whether the defect can turn negative.", "At a charge of +1, it has 6 S at 2.57 Å, where In had 6 S at 2.62 Å. At a charge of 0 the defect has the localised electron. 35% of its orbital is on one Sn, with 48% in all on six S nearby. The Sn's 6 bonds to S, of 2.57 Å, lengthen by 0.11 Å.", "The following capture's numbers are only for information, and aren't settled, since the energy of one of its two charges isn't. At a charge of 0 the defect can capture a hole from the valence-band top, which frees 1.83 eV. The atoms then move, by 1.9 amu^½ Å in mass-weighted distance, and give 0.49 eV to phonons, so the emission peaks at 1.34 eV. Of that relaxation, 0.13 eV is the correction for the cell's size, mostly for the ions' polarisation beyond it. The motion and its forces are only those within the cell. By the forces that set off that motion, the phonons' mean energy is 33 meV, and so the Huang–Rhys factor is 15. That makes the band 0.30 eV wide at half its height in the cold, and 0.40 eV at 300 K. The two states' parabolas cross 0.93 eV up, which is the classical barrier to capture without light. Any error in HSE06's gap passes into these energies.", "At a charge of 0 the electron is loosely trapped. In our tests such ones came out up to 1.1 eV deeper than in HSE06, so that charge's energy and levels aren't settled.", "These numbers aren't settled, and are only for information. With the Fermi level at the valence-band top, the formation energy came out at 0.48 eV at a charge of 0. A localised carrier's energy is from an orbital of the distorted cell without it, and moves with its band edge from r²SCAN to HSE06. Counted from the valence-band top, the runs put the level (+1/0) at 1.83 eV.", "With the Fermi level less than 1.35 eV above the valence-band top its energy is below zero, so it would form until it had pushed the Fermi level back."], "on_the_method": {"known_error": "Twenty donors' levels were 0.15 eV from measured ones on average, but the seven deeper than 0.1 eV were 0.4 off and the worst 1.4; formation energies were 0.5 eV off for Schottky and Frenkel pairs, nearly all in halides, and a like calculation of neutral oxygen vacancies was 0.8 eV off."}}, "run_times": {"this_property": ["Our DFT code, r²SCAN single point (14 atoms, 3×3×3 k-mesh): 7 s on 4 vCPUs (Intel Xeon).", "Our DFT code, HSE06 single point with band energies (14 atoms, 3×3×3 k-mesh, bands at 1 k-point): 37 s on 16 vCPUs (Intel Xeon).", "Our DFT code, r²SCAN single point with band energies (14 atoms, 4×4×4 k-mesh, bands at 4 k-points): 8 s on 4 vCPUs (Intel Xeon).", "Our DFT code, r²SCAN DFPT Γ-point phonons, permittivity and Born charges with their ground state (14 atoms, 4×4×4 k-mesh, further k-points of its own for the field's response): 37 s on 16 vCPUs (AMD EPYC).", "pydefect, finite-size charge corrections, 14 runs: 2 to 6 s each on 4 vCPUs, summing to 44 s.", "Its runs, timed or not, include those on the perfect crystal, and any on an element, but not those behind its hull of competing phases."]}}